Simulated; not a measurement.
{"formula": "Cu(BF4)2", "space_group": "C2/m", "property": "refractive index and optical absorption", "method": {"name": "r²SCAN+rVV10 by independent particles, moved to HSE06's gap, without excitons, local fields, phonons or spin–orbit coupling", "program": "dft", "known_error": "We have no test on magnets, and in our tests on 54 other crystals with direct gaps over 1.2 eV, it missed the refractive index measured below the gap by 3% on average."}, "notes": ["The onsets share the error of HSE06's gap. In our tests on 44 magnetic insulators of 3d metals, HSE06 missed the measured gap, mostly an edge of absorption, by 0.7 eV on average, and was usually too wide.", "The remaining notes are on the crystal's structure and ground state.", "Without a U, the gap in r²SCAN+rVV10 of a compound with moments on an open d shell can be several times too narrow.", "r²SCAN+rVV10 can choose the wrong magnetic order, or give one to a crystal that really has none."], "caution": "Some of these results are doubtful; see the notes after them.", "values": {"refractive_index_at_long_wavelengths": 1.39, "electronic_permittivity": 1.92, "refractive_index_at_589_nm": 1.39, "refractive_index_at_589_nm_by_polarisation": {"along b": 1.36, "at 37° from a": 1.39, "at 51° from c": 1.42}, "birefringence_at_long_wavelengths": 0.063, "birefringence_at_589_nm": 0.068, "abbe_number": 92, "onset_of_direct_absorption_at_1_per_μm_eV": 6.03, "onset_above_band_gap_eV": 1.4, "onset_of_direct_absorption_at_10_per_μm_eV": 6.46, "direct_absorption_at_589_nm_per_μm": 0, "efficiency_of_an_ideal_solar_cell_0.5_μm_thick_by_direct_absorption_percent": 0.0}, "structure": {"cell": {"a": 9.411, "b": 5.893, "c": 4.588, "beta": 103.92}, "sites": [["Cu", "2a", 0, 0, 0], ["B", "4i", 0.1964, 0, 0.6625], ["F", "4i", 0.1615, 0, 0.3334], ["F", "4i", 0.3427, 0, 0.7598], ["F", "8j", 0.1263, 0.1887, 0.7555]], "relaxed_in": "r²SCAN+rVV10", "starting_structure": "a calculated one from the Alexandria database"}, "ground_state": {"method": "r²SCAN+rVV10", "program": "dft", "energy_above_hull_meV_per_atom": 38, "magnetic_order": "antiferromagnetic"}, "notes_on_the_results": {"notes": ["Every transition is moved up by 3.30 eV, which makes the least direct gap 4.65 eV, as in HSE06. The band gap in HSE06 is 4.63 eV, and without phonons nothing is absorbed between the two.", "The transition across r²SCAN+rVV10's least direct gap is forbidden or nearly so: its Kane energy 2|p|²/m is under 0.01 eV. No transition at that point up to 3.0 eV higher has a mean Kane energy of 1 eV.", "Direct absorption that is under 1 per μm, but can still matter in a thick piece, begins at the least direct gap of 4.65 eV.", "Some polarisation reaches 1 per μm at 4.65 eV, but from 4.71 to 6.00 eV none does, and only at 6.64 eV do they all.", "Up to 12 eV, the mean ε₂, smoothed, has peaks of 0.90 at 6.6 eV, 0.39 at 7.8 eV, 0.42 at 8.6 eV and 0.15 at 11.1 eV.", "The shift exceeds the gap that it corrects, so the strength of the absorption near the edge is uncertain. Where that absorption is strong, the index is uncertain too, even at long wavelengths. In a magnet one shift for all transitions is crude, and those within an ion's own shell, which colour many such crystals, are missing. Local fields would lower the index and the absorption most for light polarised perpendicular to its chains.", "A weaker band lies below the main absorption, and the onset at 1 per μm may be either's."]}, "run_times": {"this_property": ["HSE06 single point with band energies (22 atoms, 36 k-points, bands at 2 k-points, spin-polarised): 2.8 min on 16 vCPUs (AMD EPYC).", "r²SCAN+rVV10 single point with independent-particle optics, 2 runs (22 atoms, 192 k-points, spin-polarised): 87 s (1 k-point for the optics, 28 empty bands) and 11 min (58 empty bands) on 16 vCPUs.", "Together these used 4.0 vCPU-hours."]}}